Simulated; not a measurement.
{"formula": "NbON", "space_group": "C2/m", "property": "Bader charges", "method": {"name": "r²SCAN, with Bader's analysis of the density", "program": "our DFT code", "known_error": "In our tests on over 100 crystals, our DFT code's and VASP's mean charges of an element differed by 0.01 e in the median, and by about 0.3 e at most, in perchlorates, where our DFT code's match a calculation with all the electrons."}, "notes": ["Sites are numbered by element in the order of the structure's list, and are given only where an element's atoms differ by 0.05 e or more.", "A Bader charge is not an oxidation state: in a salt it's usually smaller, and in an alloy it also counts how the atoms share the space.", "Our own script averages the atoms' charges, and gives any maximum of the density on a bond between two like atoms of a non-metal or metalloid to those atoms.", "The remaining notes are on the crystal's structure and ground state.", "The gap in r²SCAN is typically 20 to 30% too narrow, by our tests."], "values": {"mean_charges_e": {"Nb": 2.69, "O": -1.19, "N": -1.5}, "charges_of_unlike_sites_e": {"Nb1": 2.76, "Nb2": 2.62, "O1": -1.15, "O2": -1.22, "N1": -1.44, "N2": -1.56}, "mean_basin_volumes_Å3": {"Nb": 9.9, "O": 15.2, "N": 14.9}}, "structure": {"cell": {"a": 13.064, "b": 3.852, "c": 6.778, "beta": 107.85}, "sites": [["Nb", "4i", 0.1041, 0, 0.216], ["Nb", "4i", 0.1863, 0, 0.8095], ["O", "4i", 0.1414, 0, 0.5084], ["O", "4i", 0.3665, 0, 0.7907], ["N", "4i", 0.053, 0, 0.8611], ["N", "4i", 0.2583, 0, 0.1464]], "relaxed_in": "r²SCAN", "starting_structure": "a calculated one from the Materials Project"}, "ground_state": {"method": "r²SCAN", "program": "our DFT code", "energy_above_hull_meV_per_atom": 58, "magnetic_order": "none"}, "notes_on_the_results": {"notes": ["The remaining notes are on the crystal's structure and ground state.", "The crystal lies 58 meV per atom above another structure of this formula, a measured one (COD 1525453) in space group P2_1/c."]}, "run_times": {"this_property": ["Our DFT code, r²SCAN single point with Bader charges (12 atoms, 240 k-points): 23 s on 4 vCPUs (Intel Xeon)."]}}